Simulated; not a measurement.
{"formula": "NiTiO3", "space_group": "P1", "property": "electric field gradients and quadrupole couplings", "method": {"name": "r²SCAN+U (U = 2.4 eV on Ni and 1.4 eV on Ti)", "program": "our DFT code", "known_error": "In our tests on 74 crystals, none a known magnet or with a U, 83 quadrupole couplings lay typically 10% from the measured ones, but small ones can be far off, and in four salts with nearly degenerate d orbitals Fe's Mössbauer splittings were mostly 1.6 to 3 times too large."}, "notes": ["The gradients are for atoms at rest. Vzz is the tensor's principal value of largest size. A coupling is the size of eQVzz/h, for the isotope's tabulated quadrupole moment Q (Stone, IAEA, INDC(NDS)-0833, 2021). A site's number counts its element's sites in the structure's order.", "The gradients are those of the magnetic state, whose order, uneven filling of the orbitals or slight distortion can give a site a gradient or an asymmetry that the structure's symmetry forbids. Where it makes a site's atoms differ, the largest is given. An NQR line leaves out the hyperfine field of that order, which would split it.", "The remaining notes are on the crystal's structure and ground state.", "In our tests on oxides of divalent Mn or Ni, the gap in r²SCAN with a U was mostly too narrow, by up to 1.8 eV.", "r²SCAN+U can choose the wrong magnetic order, or give one to a crystal that really has none."], "caution": "Some of these results are doubtful; see the notes after them.", "values": {"sites": {"Ni1": {"Vzz_1e21_V_per_m2": -0.81, "asymmetry": 0.24, "isotope": "61Ni", "quadrupole_coupling_size_MHz": 3.19, "highest_NQR_line_MHz": 1.61}, "Ni2": {"Vzz_1e21_V_per_m2": -2.06, "asymmetry": 0.58, "isotope": "61Ni", "quadrupole_coupling_size_MHz": 8.05, "highest_NQR_line_MHz": 4.24}, "Ni3": {"Vzz_1e21_V_per_m2": 3.33, "asymmetry": 0.46, "isotope": "61Ni", "quadrupole_coupling_size_MHz": 13.0, "highest_NQR_line_MHz": 6.74}, "Ni4": {"Vzz_1e21_V_per_m2": 0.53, "asymmetry": 0.93, "isotope": "61Ni", "quadrupole_coupling_size_MHz": 2.06, "highest_NQR_line_MHz": 1.17}, "Ni5": {"Vzz_1e21_V_per_m2": 0.49, "asymmetry": 0.72, "isotope": "61Ni", "quadrupole_coupling_size_MHz": 1.91, "highest_NQR_line_MHz": 1.04}, "Ni6": {"Vzz_1e21_V_per_m2": 0.2, "asymmetry": 0.19, "isotope": "61Ni", "quadrupole_coupling_size_MHz": 0.796, "highest_NQR_line_MHz": 0.4}, "Ni7": {"Vzz_1e21_V_per_m2": -3.21, "asymmetry": 0.83, "isotope": "61Ni", "quadrupole_coupling_size_MHz": 12.6, "highest_NQR_line_MHz": 6.97}, "Ni8": {"Vzz_1e21_V_per_m2": 0.45, "asymmetry": 0.75, "isotope": "61Ni", "quadrupole_coupling_size_MHz": 1.76, "highest_NQR_line_MHz": 0.959}, "Ni9": {"Vzz_1e21_V_per_m2": 0.32, "asymmetry": 0.16, "isotope": "61Ni", "quadrupole_coupling_size_MHz": 1.27, "highest_NQR_line_MHz": 0.637}, "Ni10": {"Vzz_1e21_V_per_m2": 2.37, "asymmetry": 0.39, "isotope": "61Ni", "quadrupole_coupling_size_MHz": 9.29, "highest_NQR_line_MHz": 4.76}, "Ti1": {"Vzz_1e21_V_per_m2": 3.23, "asymmetry": 0.52, "Vzz_axis": "at 60° to its shortest bond (to O)", "isotope": "49Ti", "quadrupole_coupling_size_MHz": 19.3, "highest_NQR_line_MHz": 4.01}, "Ti2": {"Vzz_1e21_V_per_m2": 2.88, "asymmetry": 0.47, "Vzz_axis": "at 65° to its shortest bond (to O)", "isotope": "49Ti", "quadrupole_coupling_size_MHz": 17.2, "highest_NQR_line_MHz": 3.59}, "Ti3": {"Vzz_1e21_V_per_m2": 3.56, "asymmetry": 0.34, "Vzz_axis": "at 60° to its shortest bond (to O)", "isotope": "49Ti", "quadrupole_coupling_size_MHz": 21.3, "highest_NQR_line_MHz": 4.51}, "Ti4": {"Vzz_1e21_V_per_m2": -2.37, "asymmetry": 0.34, "Vzz_axis": "at 16° to its shortest bond (to O)", "isotope": "49Ti", "quadrupole_coupling_size_MHz": 14.2, "highest_NQR_line_MHz": 3.0}, "Ti5": {"Vzz_1e21_V_per_m2": 3.11, "asymmetry": 0.71, "Vzz_axis": "at 59° to its shortest bond (to O)", "isotope": "49Ti", "quadrupole_coupling_size_MHz": 18.6, "highest_NQR_line_MHz": 3.77}, "Ti6": {"Vzz_1e21_V_per_m2": 2.78, "asymmetry": 0.42, "Vzz_axis": "at 65° to its shortest bond (to O)", "isotope": "49Ti", "quadrupole_coupling_size_MHz": 16.6, "highest_NQR_line_MHz": 3.49}, "Ti7": {"Vzz_1e21_V_per_m2": 1.27, "asymmetry": 0.61, "Vzz_axis": "at 41° to its shortest bond (to O)", "isotope": "49Ti", "quadrupole_coupling_size_MHz": 7.58, "highest_NQR_line_MHz": 1.56}, "Ti8": {"Vzz_1e21_V_per_m2": 2.62, "asymmetry": 0.85, "Vzz_axis": "at 64° to its shortest bond (to O)", "isotope": "49Ti", "quadrupole_coupling_size_MHz": 15.7, "highest_NQR_line_MHz": 3.1}, "Ti9": {"Vzz_1e21_V_per_m2": 3.07, "asymmetry": 0.63, "Vzz_axis": "at 60° to its shortest bond (to O)", "isotope": "49Ti", "quadrupole_coupling_size_MHz": 18.3, "highest_NQR_line_MHz": 3.77}, "Ti10": {"Vzz_1e21_V_per_m2": 3.0, "asymmetry": 0.31, "Vzz_axis": "at 56° to its shortest bond (to O)", "isotope": "49Ti", "quadrupole_coupling_size_MHz": 17.9, "highest_NQR_line_MHz": 3.8}, "O1": {"Vzz_1e21_V_per_m2": -3.8, "asymmetry": 0.52, "isotope": "17O", "quadrupole_coupling_size_MHz": 2.35, "highest_NQR_line_MHz": 0.673}, "O2": {"Vzz_1e21_V_per_m2": -3.29, "asymmetry": 0.54, "isotope": "17O", "quadrupole_coupling_size_MHz": 2.04, "highest_NQR_line_MHz": 0.581}, "O3": {"Vzz_1e21_V_per_m2": -3.07, "asymmetry": 0.52, "isotope": "17O", "quadrupole_coupling_size_MHz": 1.9, "highest_NQR_line_MHz": 0.543}, "O4": {"Vzz_1e21_V_per_m2": -3.27, "asymmetry": 0.74, "isotope": "17O", "quadrupole_coupling_size_MHz": 2.02, "highest_NQR_line_MHz": 0.558}, "O5": {"Vzz_1e21_V_per_m2": -2.92, "asymmetry": 0.73, "isotope": "17O", "quadrupole_coupling_size_MHz": 1.8, "highest_NQR_line_MHz": 0.499}, "O6": {"Vzz_1e21_V_per_m2": -3.11, "asymmetry": 0.59, "isotope": "17O", "quadrupole_coupling_size_MHz": 1.92, "highest_NQR_line_MHz": 0.545}, "O7": {"Vzz_1e21_V_per_m2": -3.51, "asymmetry": 0.63, "isotope": "17O", "quadrupole_coupling_size_MHz": 2.17, "highest_NQR_line_MHz": 0.611}, "O8": {"Vzz_1e21_V_per_m2": -3.02, "asymmetry": 0.74, "isotope": "17O", "quadrupole_coupling_size_MHz": 1.87, "highest_NQR_line_MHz": 0.516}, "O9": {"Vzz_1e21_V_per_m2": -3.1, "asymmetry": 0.58, "isotope": "17O", "quadrupole_coupling_size_MHz": 1.92, "highest_NQR_line_MHz": 0.544}, "O10": {"Vzz_1e21_V_per_m2": -3.56, "asymmetry": 0.15, "isotope": "17O", "quadrupole_coupling_size_MHz": 2.2, "highest_NQR_line_MHz": 0.659}, "O11": {"Vzz_1e21_V_per_m2": -3.33, "asymmetry": 0.39, "isotope": "17O", "quadrupole_coupling_size_MHz": 2.06, "highest_NQR_line_MHz": 0.601}, "O12": {"Vzz_1e21_V_per_m2": -2.93, "asymmetry": 0.68, "isotope": "17O", "quadrupole_coupling_size_MHz": 1.81, "highest_NQR_line_MHz": 0.506}, "O13": {"Vzz_1e21_V_per_m2": 2.31, "asymmetry": 0.67, "isotope": "17O", "quadrupole_coupling_size_MHz": 1.43, "highest_NQR_line_MHz": 0.4}, "O14": {"Vzz_1e21_V_per_m2": -3.27, "asymmetry": 0.58, "isotope": "17O", "quadrupole_coupling_size_MHz": 2.03, "highest_NQR_line_MHz": 0.574}, "O15": {"Vzz_1e21_V_per_m2": -3.3, "asymmetry": 0.52, "isotope": "17O", "quadrupole_coupling_size_MHz": 2.04, "highest_NQR_line_MHz": 0.585}, "O16": {"Vzz_1e21_V_per_m2": -3.23, "asymmetry": 0.78, "isotope": "17O", "quadrupole_coupling_size_MHz": 2.0, "highest_NQR_line_MHz": 0.549}, "O17": {"Vzz_1e21_V_per_m2": -2.95, "asymmetry": 0.7, "isotope": "17O", "quadrupole_coupling_size_MHz": 1.83, "highest_NQR_line_MHz": 0.508}, "O18": {"Vzz_1e21_V_per_m2": -2.72, "asymmetry": 0.66, "isotope": "17O", "quadrupole_coupling_size_MHz": 1.68, "highest_NQR_line_MHz": 0.471}, "O19": {"Vzz_1e21_V_per_m2": -3.51, "asymmetry": 0.63, "isotope": "17O", "quadrupole_coupling_size_MHz": 2.18, "highest_NQR_line_MHz": 0.612}, "O20": {"Vzz_1e21_V_per_m2": -3.22, "asymmetry": 0.55, "isotope": "17O", "quadrupole_coupling_size_MHz": 1.99, "highest_NQR_line_MHz": 0.569}, "O21": {"Vzz_1e21_V_per_m2": -3.06, "asymmetry": 0.54, "isotope": "17O", "quadrupole_coupling_size_MHz": 1.89, "highest_NQR_line_MHz": 0.541}, "O22": {"Vzz_1e21_V_per_m2": -3.08, "asymmetry": 0.68, "isotope": "17O", "quadrupole_coupling_size_MHz": 1.91, "highest_NQR_line_MHz": 0.533}, "O23": {"Vzz_1e21_V_per_m2": -2.99, "asymmetry": 0.77, "isotope": "17O", "quadrupole_coupling_size_MHz": 1.85, "highest_NQR_line_MHz": 0.509}, "O24": {"Vzz_1e21_V_per_m2": -3.97, "asymmetry": 0.27, "isotope": "17O", "quadrupole_coupling_size_MHz": 2.46, "highest_NQR_line_MHz": 0.727}, "O25": {"Vzz_1e21_V_per_m2": -3.21, "asymmetry": 0.35, "isotope": "17O", "quadrupole_coupling_size_MHz": 1.99, "highest_NQR_line_MHz": 0.582}, "O26": {"Vzz_1e21_V_per_m2": -4.47, "asymmetry": 0.41, "isotope": "17O", "quadrupole_coupling_size_MHz": 2.77, "highest_NQR_line_MHz": 0.805}, "O27": {"Vzz_1e21_V_per_m2": -2.49, "asymmetry": 0.28, "isotope": "17O", "quadrupole_coupling_size_MHz": 1.54, "highest_NQR_line_MHz": 0.456}, "O28": {"Vzz_1e21_V_per_m2": -3.45, "asymmetry": 0.69, "isotope": "17O", "quadrupole_coupling_size_MHz": 2.14, "highest_NQR_line_MHz": 0.595}, "O29": {"Vzz_1e21_V_per_m2": -2.71, "asymmetry": 0.82, "isotope": "17O", "quadrupole_coupling_size_MHz": 1.68, "highest_NQR_line_MHz": 0.457}, "O30": {"Vzz_1e21_V_per_m2": -2.76, "asymmetry": 0.68, "isotope": "17O", "quadrupole_coupling_size_MHz": 1.71, "highest_NQR_line_MHz": 0.477}}}, "structure": {"cell": {"a": 5.04, "b": 5.444, "c": 20.919, "alpha": 85.65, "beta": 89.91, "gamma": 62.5}, "sites": [["Ni", "1a", 0, 0, 0], ["Ni", "1a", 0.0188, 0.9623, 0.8604], ["Ni", "1a", 0.191, 0.6106, 0.5968], ["Ni", "1a", 0.2122, 0.5661, 0.4592], ["Ni", "1a", 0.3965, 0.2034, 0.1997], ["Ni", "1a", 0.4146, 0.1657, 0.0593], ["Ni", "1a", 0.6234, 0.7645, 0.6554], ["Ni", "1a", 0.7966, 0.4018, 0.4004], ["Ni", "1a", 0.8147, 0.3651, 0.2598], ["Ni", "1a", 0.9055, 0.1942, 0.6983], ["Ti", "1a", 0.1027, 0.7888, 0.3014], ["Ti", "1a", 0.1075, 0.782, 0.1593], ["Ti", "1a", 0.3105, 0.38, 0.9002], ["Ti", "1a", 0.3345, 0.3662, 0.7528], ["Ti", "1a", 0.4986, 0.9929, 0.5004], ["Ti", "1a", 0.5057, 0.9813, 0.3589], ["Ti", "1a", 0.6115, 0.7944, 0.7957], ["Ti", "1a", 0.7061, 0.5767, 0.9606], ["Ti", "1a", 0.7044, 0.5901, 0.1019], ["Ti", "1a", 0.9024, 0.1807, 0.5617], ["O", "1a", 0.0526, 0.2762, 0.4831], ["O", "1a", 0.0773, 0.5593, 0.2399], ["O", "1a", 0.0935, 0.1343, 0.3386], ["O", "1a", 0.1156, 0.4339, 0.1178], ["O", "1a", 0.1325, 0.0155, 0.2156], ["O", "1a", 0.1594, 0.2913, 0.9748], ["O", "1a", 0.2546, 0.877, 0.0827], ["O", "1a", 0.2883, 0.142, 0.844], ["O", "1a", 0.297, 0.7292, 0.9398], ["O", "1a", 0.3484, 0.02, 0.724], ["O", "1a", 0.3572, 0.6098, 0.8167], ["O", "1a", 0.3607, 0.8898, 0.5748], ["O", "1a", 0.4428, 0.4907, 0.6824], ["O", "1a", 0.4758, 0.7599, 0.4396], ["O", "1a", 0.4937, 0.338, 0.5383], ["O", "1a", 0.5137, 0.634, 0.3177], ["O", "1a", 0.5298, 0.2162, 0.4151], ["O", "1a", 0.5599, 0.4902, 0.1751], ["O", "1a", 0.653, 0.0771, 0.2822], ["O", "1a", 0.679, 0.3587, 0.0404], ["O", "1a", 0.6953, 0.9346, 0.1385], ["O", "1a", 0.7175, 0.2273, 0.9194], ["O", "1a", 0.7329, 0.8137, 0.0156], ["O", "1a", 0.7525, 0.0766, 0.7812], ["O", "1a", 0.8485, 0.6719, 0.8801], ["O", "1a", 0.8745, 0.9502, 0.637], ["O", "1a", 0.898, 0.5393, 0.7472], ["O", "1a", 0.9112, 0.8371, 0.5161], ["O", "1a", 0.9395, 0.4163, 0.6167], ["O", "1a", 0.958, 0.6897, 0.3746]], "relaxed_in": "r²SCAN+U (U = 2.4 eV on Ni and 1.4 eV on Ti)", "starting_structure": "a calculated one from the Materials Project"}, "ground_state": {"method": "r²SCAN+U", "program": "our DFT code", "energy_above_hull_meV_per_atom": 17, "magnetic_order": "ferrimagnetic", "kind_of_order_is_decided_in_this_method": false}, "notes_on_the_results": {"notes": ["The gradient at Ni1, Ni2, Ni3, Ni4, Ni5, Ni6, Ni7, Ni8, Ni9 and Ni10 is less sure than the known error says. In our repeats of gradients over 0.3 × 10²¹ V/m² that passed our other checks, our DFT code's and VASP's sizes differed by over a quarter at 17 of 48 sites of Ni and 12 of 44 of Ir, against 4% of all others.", "Where the asymmetry is near 1, Vzz's sign and axis say little.", "The remaining notes are on the crystal's structure and ground state.", "The crystal lies 17 meV per atom above another structure of this formula, a measured one (COD 9007389) in space group R-3.", "The magnetic order is undecided, since the lowest states are too close to rank with confidence. Its opposed Ni moments are equal, as in an antiferromagnet, and it counts as ferrimagnetic only because no symmetry relates their sites."]}, "run_times": {"this_property": ["Our DFT code, r²SCAN+U single point with electric field gradients (50 atoms, 112 k-points, spin-polarised): 11 min on 16 vCPUs (AMD EPYC)."]}}